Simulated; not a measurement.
{"film": "amorphous In–Ga–Zn oxide (In:Ga:Zn = 3:2:1)", "defect": "one added Cl", "series": "Added Cl atoms in amorphous In–Ga–Zn oxide (In:Ga:Zn = 3:2:1), from site to site", "method": "Plane-wave PAW DFT in our DFT code, at the one k-point (¼, ¼, ¼) and at the film's own fixed lattice. r²SCAN found the structures, with the middle of a smooth cutoff at 330 eV in the searches and then at 540 eV. HSE06, DD-PBE0 and HISS are single points at those structures, at 510 eV. DD-PBE0 has 1/ε∞ = 0.267 of exact exchange, by the film's calculated ε∞, and HISS is a double range-separated hybrid. An even number of electrons was relaxed without spin, and then tested for a lower magnetic state in r²SCAN, but not in the hybrids. \"HSE06, relaxed\" is no single point, but has each structure converged again in HSE06. At each charge DFT relaxed starting structures about the site. Where a first round of those gave a form of the wanted sort, with an even number of electrons, a learned potential proposed more. The lowest form of that sort was taken, which needn't be the lowest in the cell. Where hops were searched, it then settled, step by step, into any lower minimum that it reaches with its charge kept, either over less than 0.2 eV or, if that minimum is no hop away, by a way no higher than its lowest hop. The film wasn't annealed about it. Only the ion Cl⁻ was searched, between the film's atoms or in the place of an O that it pushes out. The first starts lay within about 3.5 Å of the chosen O, and were followed wherever they relaxed to. A formation energy has the Fermi level at the same method's conduction edge, counts Cl from ½Cl₂ at rest, and has Kumagai and Oba's correction for a charge's images. The edges are from a 2×2×2 mesh through Γ. Electrons that spread over more than a quarter of the atoms are the band's, and give no value. Atoms' charges and spins, lengths and harmonic wavenumbers are r²SCAN's, the last with all but the defect's own atoms held. A free energy adds the ideal gases, those atoms' modes and an O₂'s spin states, less the chosen O's three modes for each O of the film that those atoms include or replace, and no other change in the film's vibrations or edges. To see whether the glass itself had relaxed, each of r²SCAN's forms was undone and relaxed, which can miss a gain. A form one hop away wasn't, and may include one. It's the end of a hop that was recorded, and others may end lower. In, Ga and Zn count as bonded to O, F or N within 2.65, 2.35 and 2.5 Å, and to Cl within 0.35 more. Two anions are bonded within 2.1 Å, or 2.3 with Cl. A metal's count of O leaves out an added O₂. Its bond to O is broken or made if it passes that length by 0.15 Å on both sides. Coordinates are in Å from the middle of the defect's anions, or from the O that has most of a lone hole, as are a form's distances to the chosen site and to other forms. The film's change leaves out any atom that is added or taken out, with its bonds.", "film's_making": "The film is modelled by 8 cubic, periodic and stoichiometric cells of 174 atoms, with no surface and no hydrogen of their own. A learned potential cooled each from a melt, at 10 K/ps from 1,900 to 700 K, at no pressure. r²SCAN relaxed the cells to zero pressure, though a cube keeps a shear stress of about 1 GPa, and aged them: it put a vacancy (neutral, and +2) or a proton at each O, or a hydride beside each metal atom, relaxed, undid that and relaxed again, and kept any form that was over 0.04 eV lower with no O–O or metal–metal bond. A wider search can still find lower ones. A sputtered or ALD film isn't made so, and its structure may differ.", "known_errors": "At 30 sites of ten such defects in three compositions, r²SCAN's search was repeated with up to twice the starts and other random shakes. Of their 55 forms, 51 kept their energy within 0.05 eV. The other four differed by 0.3 to 0.5 eV (20 to 35% of r²SCAN's mean gap), two each way, so a search can miss a lower form. In cells four times as large, relaxed again in r²SCAN at the lower cutoff and with no new search, 55 formation energies moved by 0.13 eV, and 39 levels by 0.12 (root mean squares; both about 9% of that gap). Those of charged added O, of two holes and of two trapped electrons moved by up to 0.5. At the same structures, 16 r²SCAN levels differed in VASP by 0.04 eV, and 47 formation energies by 0.08 (root mean squares; 3 and 6% of that gap).", "lab_check": "No energy or level of this defect in an amorphous film was compared with a measurement, so those and their trends with composition are unchecked. In crystals, the enthalpies of making ZnCl₂, GaCl₃ and InCl₃ from their metals' oxides and Cl₂, with O₂ given off, were compared with measured ones, at 298 K and with r²SCAN's harmonic modes. HSE06's were 0.06 eV off for each Cl (a root mean square; 25% of these small enthalpies), within our bar of 0.2 eV, r²SCAN's 28%, DD-PBE0's 24% and HISS's 9%. HSE06's changes between metals were off by 12% of the measured changes, within our bar of 50%. None has dispersion, which would lower these open crystals, so errors may cancel there. HSE06's gap of amorphous InGaZnO₄ is 21% under measured ones, and DD-PBE0's and HISS's are 8 to 9% over.", "cell": {"atoms": "In36 Ga24 Zn12 O102", "side_Å": 13.07, "film's_density_g/cm³": 6.15}, "site": "cell 1, site 157, an O that was chosen at random, apart from its cell's others", "cell's_gap_eV": {"r²SCAN": 1.32, "HSE06": 2.41, "DD-PBE0": 3.26, "HISS": 3.31, "HSE06, relaxed": 2.5}, "calculated_static_permittivity_in_the_correction": 14.0, "charges": [{"charge": "−1", "starting_structures": "45", "it_is": "a chloride ion", "its_anions": [{"atom": "Cl", "its_metals_(and_how_many_O_each_has)": "Ga at 2.41 Å (4 O), Zn at 2.63 Å (4 O), In at 2.68 Å (4 O)", "Bader_charge_e": -0.66}], "from_the_chosen_site_Å": 2.85, "film's_change": {"furthest_move": "O by 0.75 Å", "move_over_0.5_Å": "2 O and 1 In", "bonds_made": "1 In–O"}, "atoms_within_3.5_Å_xyz": "Cl 0.00 0.00 0.00; Ga -1.35 -1.93 -0.52; Zn -0.27 0.35 -2.59; In 2.42 -1.11 0.30; O -1.87 -0.75 -2.04; O 2.68 0.74 1.18; O -0.56 2.97 0.25; O 1.48 1.50 -2.21; O 1.61 -1.67 2.05; O 0.16 -2.96 -0.90; O -1.85 -2.12 1.33; Ga 0.42 2.85 -1.26; O -3.06 0.91 0.55; O -0.67 0.10 3.29; In -2.49 -0.41 2.25; O -0.95 2.14 -2.45; O 2.61 -1.28 -1.76; In 1.70 0.29 2.97", "its_own_atoms'_wavenumbers_cm⁻¹": [247, 214, 163], "formation_energy_eV": {"r²SCAN": -0.81, "HSE06": -0.71, "DD-PBE0": -1.13, "HISS": -1.31, "HSE06, relaxed": -0.75}, "of_which_the_images'_correction_in_r²SCAN_eV": 0.09, "to_add_for_a_free_energy_eV": {"against": "1 bar of Cl₂", "100 °C": 0.35}}], "note_on_the_runs": "A run of rough relaxations has up to four, with the time of all and the steps of the longest.", "run_times": ["rough r²SCAN relaxations of a search, in our DFT code, 13 runs (174 to 175 atoms): 89 to 3,010 s each on 4 vCPUs (AMD EPYC, Intel Xeon).", "relaxations with a learned potential, and not DFT (175 atoms): 5 s on one shared H100.", "r²SCAN relaxation and single point, in our DFT code (175 atoms): 276 s on 8 vCPUs (AMD EPYC).", "single points in HSE06, DD-PBE0, HISS, with the search for lower states, in our DFT code (175 atoms): 41 s on one H100.", "HSE06 relaxation and single point, in our DFT code (175 atoms): 28 s on one H100.", "r²SCAN force constants by finite differences, in our DFT code, 2 runs (174 to 175 atoms): 247 to 288 s each on 8 vCPUs (AMD EPYC).", "the molecule Cl₂ in each method, with its modes, in our DFT code (2 atoms): 168 s on 8 vCPUs (AMD EPYC).", "rough r²SCAN relaxations of a search, in our DFT code (174 atoms): 8 s on one H200.", "r²SCAN relaxation and single point, in our DFT code (174 atoms): 12 s on one H200.", "single points in HSE06, DD-PBE0, HISS, with the search for lower states, in our DFT code (174 atoms): 38 s on one H200.", "HSE06 relaxation and single point, in our DFT code (174 atoms): 20 s on one H200.", "single points in r²SCAN, HSE06, DD-PBE0, HISS, with the search for lower states, in our DFT code (174 atoms): 121 s on one H200.", "single points in HSE06, with the search for lower states, in our DFT code (174 atoms): 51 s on one H200."]}